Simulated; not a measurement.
{"formula": "Sr2NiCu3As4", "space_group": "P-4m2", "property": "Bader charges", "method": {"name": "r²SCAN, with Bader's analysis of the density", "program": "our DFT code", "known_error": "In our tests on over 100 crystals, our DFT code's and VASP's mean charges of an element differed by 0.01 e in the median, and by about 0.3 e at most, in perchlorates, where our DFT code's match a calculation with all the electrons."}, "notes": ["Sites are numbered by element in the order of the structure's list, and are given only where an element's atoms differ by 0.05 e or more.", "A Bader charge is not an oxidation state: in a salt it's usually smaller, and in an alloy it also counts how the atoms share the space.", "Our own script averages the atoms' charges, and gives any maximum of the density on a bond between two like atoms of a non-metal or metalloid to those atoms.", "Electrons between the atoms, as in an electride, count as an atom's unless the density has a maximum there."], "values": {"mean_charges_e": {"Sr": 1.4, "Ni": -0.02, "Cu": 0.05, "As": -0.73}, "charges_of_unlike_sites_e": {"Cu1": 0.11, "Cu2": 0.02, "As1": -0.57, "As2": -0.56, "As3": -0.9}, "mean_basin_volumes_Å3": {"Sr": 17.7, "Ni": 14.6, "Cu": 14.2, "As": 22.5}}, "structure": {"cell": {"a": 4.306, "c": 9.853}, "sites": [["Sr", "2g", 0, 0.5, 0.2457], ["Ni", "1a", 0, 0, 0], ["Cu", "1b", 0.5, 0.5, 0], ["Cu", "2g", 0, 0.5, 0.6255], ["As", "1c", 0.5, 0.5, 0.5], ["As", "1d", 0, 0, 0.5], ["As", "2g", 0, 0.5, 0.8759]], "relaxed_in": "r²SCAN", "starting_structure": "a calculated one from the Alexandria database"}, "ground_state": {"method": "r²SCAN", "program": "our DFT code", "energy_above_hull_meV_per_atom": 50, "magnetic_order": "none"}, "run_times": {"this_property": ["Our DFT code, r²SCAN single point with Bader charges (10 atoms, 486 k-points): 63 s on 4 vCPUs (AMD EPYC)."]}}